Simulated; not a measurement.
{"formula": "ErMnNi4", "space_group": "F-43m", "property": "electric field gradients and quadrupole couplings", "method": {"name": "r²SCAN", "program": "our DFT code", "known_error": "In our tests on 74 crystals, none a known magnet or with a U, 83 quadrupole couplings lay typically 10% from the measured ones, but small ones can be far off, and in four salts with nearly degenerate d orbitals Fe's Mössbauer splittings were mostly 1.6 to 3 times too large."}, "notes": ["The gradients are for atoms at rest. Vzz is the tensor's principal value of largest size. A coupling is the size of eQVzz/h, for the isotope's tabulated quadrupole moment Q (Stone, IAEA, INDC(NDS)-0833, 2021).", "The gradient at Ni is less sure than the known error says. In our repeats of gradients over 0.3 × 10²¹ V/m² that passed our other checks, our DFT code's and VASP's sizes differed by over a quarter at 17 of 48 sites of Ni and 12 of 44 of Ir, against 4% of all others.", "The gradients are those of the magnetic state, whose order, uneven filling of the orbitals or slight distortion can give a site a gradient or an asymmetry that the structure's symmetry forbids. Where it makes a site's atoms differ, the largest is given. An NQR line leaves out the hyperfine field of that order, which would split it.", "In our tests on five metals of lanthanides with 4f in the core, each relaxed in both codes, our DFT code's and VASP's gradients at atoms other than the lanthanide and Pt differed by up to a quarter, and small ones and their asymmetries by more.", "Any hyperfine field from the 4f moments of Er is left out.", "The remaining notes are on the crystal's structure and ground state.", "Er is calculated as trivalent, with its 4f electrons held in the core, so their moment and levels are left out. Its PAW file is pslibrary's, regenerated with an added f projector that was set by agreement with VASP.", "r²SCAN can give a metal moments that are too large, or that the real one lacks, and can choose the wrong order."], "structure": {"cell": {"a": 6.842}, "sites": [["Er", "4a", 0, 0, 0], ["Mn", "4c", 0.25, 0.25, 0.25], ["Ni", "16e", 0.624, 0.624, 0.624]], "relaxed_in": "r²SCAN", "starting_structure": "a calculated one from the Materials Project"}, "values": {"sites": {"Er": {"Vzz_1e21_V_per_m2": 0.0}, "Mn": {"Vzz_1e21_V_per_m2": 0.0}, "Ni": {"Vzz_1e21_V_per_m2": -2.39, "asymmetry": 0.0, "Vzz_axis": "along ⟨111⟩", "isotope": "61Ni", "quadrupole_coupling_size_MHz": 9.37, "highest_NQR_line_MHz": 4.69}}}, "ground_state": {"method": "r²SCAN", "program": "our DFT code", "energy_above_hull_meV_per_atom": 8, "magnetic_order_without_4f_moments": "ferromagnetic"}, "notes_on_the_results": {"notes": ["Among the atoms of Ni, Vzz lies along 4 different directions.", "By Löwdin's projections, Ni's d orbitals hold 8.86 electrons, and dxy + dx²−y² − (dxz + dyz)/2 − dz² is +0.10, with z along the axis of Vzz. These counts move charge from anions to cations, so they compare only between sites with like neighbours, and to about 0.03 electron. A positive imbalance makes Vzz more positive, but uneven p orbitals, which aren't counted, often outweigh it."]}, "run_times": {"this_property": ["Our DFT code, r²SCAN single point with electric field gradients (6 atoms, 17×17×17 k-mesh, spin-polarised): 38 s on 16 vCPUs (AMD EPYC).", "Our DFT code, r²SCAN single point with electric field gradients (6 atoms, 13×13×13 k-mesh, spin-polarised): 59 s on 4 vCPUs (AMD EPYC).", "Our DFT code, r²SCAN single point (6 atoms, 10×10×10 k-mesh, spin-polarised): 44 s on 4 vCPUs (AMD EPYC).", "Together these used 17 vCPU-minutes."]}}